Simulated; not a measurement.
{"material": "amorphous SnO₂ on Ge", "family": "amorphous insulators on silicon, germanium and other cubic channels", "design": {"channel": "Ge", "host": "Sn", "guest": null, "share": 0.2, "nitrogen": 0}, "what": "one periodic stack of amorphous SnO₂ and Ge(001), with two interfaces", "formula": "Sn45Ge88O106", "method": "A stack is periodic, with two abrupt interfaces on Ge(001), and has no native oxide, interlayer, hydrogen or fixed charge. The insulator has just enough extra anions to take the electrons of the faces' cut bonds. The insulator was melted and quenched between the faces by the learned potential PET-MAD, with every mass set to 25 u, under restraints that keep the channel whole, its back bonds free of anions, the anions apart and the film unpolarised. Then r²SCAN relaxed it for up to about eight steps at one k-point, with the channel's inner planes held, and lined up the two sides by the potentials at their atoms. The insulator's edges are medians over 6 cells of the glass alone, which PET-MAD quenched and r²SCAN relaxed. They are from PBE0 with 1/ε∞ of exact exchange, in one snapshot of PET-MAD's zero-point and 300 K vibrations. The channel's edges are HSE06's at r²SCAN's lattice, with the valence edge raised as spin–orbit coupling raises r²SCAN's. The code is our DFT code, but for the channel's lattice and spin–orbit shift and the glass's ε∞, which are VASP's.", "check_against_measurements": {"summary": "This method failed its check, against internal photoemission from one group on 12 channels and photoemission from seven groups on silicon. Between channels, a change in the insulator's conduction edge over the channel's valence edge was 0.68 eV off (root mean square), where 0.5 was allowed and predicting no change gives 0.70. A change of insulator was 0.69 eV off for electrons, against 0.64, and 0.87 for holes, against 0.92. Without silica, both were about twice as far off as predicting no change. Against internal photoemission, the conduction edges of insulators other than silica lay 0.5 eV too low on silicon, on average, and 0.5 eV too high on germanium. Barriers for holes were 0.7 eV too high on average, and Al₂O₃'s and HfO₂'s on silicon 0.9 to 2.3 eV too high. Nine of the alloy channels weren't compared, SiGe among them. The channel's gap, which the barrier for electrons subtracts, is unchecked, as are the density, the permittivity and the bonds.", "properties": {}}, "caveats": ["The potential feels no long-range field, and it sets where the ions near the interface end up, and so the interface's dipole. Melting eight pairs again in r²SCAN moved their mean barriers by up to 0.7 eV, and the standard errors leave that out.", "A stack has a gap if r²SCAN gives it over 0.3 eV at its one k-point. The others are averaged in, and the mean is unsound if they are the majority.", "By our own rule, a cell is partly crystallised if its cations' strongest Bragg peak is over half a perfect crystal's. Glassy ones have 0.15 to 0.4 of it, and some lie between.", "The hybrid's gaps of these glasses can miss those of real films by about 2 eV either way. Silica's is 9.9 eV against a measured 8.9 (Afanas'ev and Stesmans, 2000)."], "this_stack": {"electron_barrier_ev": null, "hole_barrier_ev": null, "r2scan_gap_at_one_k_point_ev": 0.118}, "mean_of_all_stacks": {"electron_barrier_ev": null, "hole_barrier_ev": null, "percent_with_a_gap": 40.0}, "partly_crystallised": false, "strongest_bragg_peak_of_the_cations": 0.175, "mean_atom_of_the_channel_faces": {"bonds_to_insulator_anions": 2.125, "bonds_to_insulator_cations": 0.0, "bonds_along_the_face": 0.0, "share_with_under_four_bonds": 0.0}, "largest_force_left_ev_angstrom": 0.126, "quench_ps": 14.1, "structure_from_learned_potential": {"lattice_angstrom": [[11.361, 0.0, 0.0], [0.0, 11.361, 0.0], [0.0, 0.0, 32.962]], "sites_fractional": [["Ge", 0.0345, 0.0193, 0.4268], ["Ge", 0.2289, 0.2489, 0.4327], ["Ge", 0.0104, 0.5329, 0.4197], ["Ge", 0.2328, 0.7154, 0.4398], ["Ge", 0.5265, 0.0129, 0.4387], ["Ge", 0.7379, 0.2276, 0.4312], ["Ge", 0.5323, 0.5248, 0.4322], ["Ge", 0.745, 0.7344, 0.4297], ["Ge", 0.1243, 0.3782, 0.3856], ["Ge", 0.3796, 0.127, 0.3946], ["Ge", 0.145, 0.8687, 0.3884], ["Ge", 0.3791, 0.6269, 0.3902], ["Ge", 0.6354, 0.3791, 0.3897], ["Ge", 0.8761, 0.1196, 0.3879], ["Ge", 0.6268, 0.8775, 0.3903], ["Ge", 0.8732, 0.6395, 0.3795], ["Ge", 0.9976, 0.2503, 0.345], ["Ge", 0.2579, 0.0058, 0.3466], ["Ge", 0.0082, 0.7629, 0.3432], ["Ge", 0.2548, 0.5024, 0.3452], ["Ge", 0.5018, 0.2529, 0.3484], ["Ge", 0.75, 0.9972, 0.3453], ["Ge", 0.5003, 0.7541, 0.3465], ["Ge", 0.7516, 0.5005, 0.3436], ["Ge", 0.125, 0.125, 0.3016], ["Ge", 0.375, 0.375, 0.3016], ["Ge", 0.125, 0.625, 0.3016], ["Ge", 0.375, 0.875, 0.3016], ["Ge", 0.625, 0.125, 0.3016], ["Ge", 0.875, 0.375, 0.3016], ["Ge", 0.625, 0.625, 0.3016], ["Ge", 0.875, 0.875, 0.3016], ["Ge", 0.0, 0.0, 0.2585], ["Ge", 0.25, 0.25, 0.2585], ["Ge", 0.0, 0.5, 0.2585], ["Ge", 0.25, 0.75, 0.2585], ["Ge", 0.5, 0.0, 0.2585], ["Ge", 0.75, 0.25, 0.2585], ["Ge", 0.5, 0.5, 0.2585], ["Ge", 0.75, 0.75, 0.2585], ["Ge", 0.125, 0.375, 0.2154], ["Ge", 0.375, 0.125, 0.2154], ["Ge", 0.125, 0.875, 0.2154], ["Ge", 0.375, 0.625, 0.2154], ["Ge", 0.625, 0.375, 0.2154], ["Ge", 0.875, 0.125, 0.2154], ["Ge", 0.625, 0.875, 0.2154], ["Ge", 0.875, 0.625, 0.2154], ["Ge", 0.0, 0.25, 0.1723], ["Ge", 0.25, 0.0, 0.1723], ["Ge", 0.0, 0.75, 0.1723], ["Ge", 0.25, 0.5, 0.1723], ["Ge", 0.5, 0.25, 0.1723], ["Ge", 0.75, 0.0, 0.1723], ["Ge", 0.5, 0.75, 0.1723], ["Ge", 0.75, 0.5, 0.1723], ["Ge", 0.125, 0.125, 0.1292], ["Ge", 0.375, 0.375, 0.1292], ["Ge", 0.125, 0.625, 0.1292], ["Ge", 0.375, 0.875, 0.1292], ["Ge", 0.625, 0.125, 0.1292], ["Ge", 0.875, 0.375, 0.1292], ["Ge", 0.625, 0.625, 0.1292], ["Ge", 0.875, 0.875, 0.1292], ["Ge", 0.9994, 0.0014, 0.0824], ["Ge", 0.2503, 0.2476, 0.083], ["Ge", 0.0009, 0.4988, 0.0857], ["Ge", 0.2526, 0.7468, 0.0839], ["Ge", 0.5001, 0.9979, 0.0854], ["Ge", 0.7557, 0.2447, 0.0864], ["Ge", 0.4942, 0.5059, 0.0826], ["Ge", 0.7466, 0.7518, 0.0829], ["Ge", 0.1168, 0.3728, 0.0393], ["Ge", 0.3663, 0.1082, 0.0409], ["Ge", 0.119, 0.8634, 0.0404], ["Ge", 0.3579, 0.6164, 0.0345], ["Ge", 0.6242, 0.3653, 0.0462], ["Ge", 0.8828, 0.1387, 0.0378], ["Ge", 0.6237, 0.8815, 0.0384], ["Ge", 0.8772, 0.6207, 0.0417], ["Ge", 0.9885, 0.2877, 0.9799], ["Ge", 0.2542, 0.9708, 0.9919], ["Ge", 0.9952, 0.7313, 0.9894], ["Ge", 0.1858, 0.5044, 0.9816], ["Ge", 0.5164, 0.2208, 0.0048], ["Ge", 0.7351, 0.0314, 0.9939], ["Ge", 0.4729, 0.7729, 0.9952], ["Ge", 0.7674, 0.4652, 0.002], ["O", 0.2506, 0.3734, 0.7038], ["O", 0.5825, 0.3827, 0.8228], ["O", 0.8818, 0.243, 0.6102], ["Sn", 0.9262, 0.4905, 0.7392], ["Sn", 0.5747, 0.8649, 0.7187], ["O", 0.2584, 0.0766, 0.5232], ["Sn", 0.5428, 0.1409, 0.7173], ["Sn", 0.4253, 0.6307, 0.7509], ["O", 0.2467, 0.8359, 0.4772], ["Sn", 0.2774, 0.9604, 0.7538], ["O", 0.8518, 0.9772, 0.6279], ["Sn", 0.4591, 0.6206, 0.595], ["O", 0.9977, 0.3263, 0.751], ["O", 0.3244, 0.5741, 0.5539], ["Sn", 0.7138, 0.8517, 0.8345], ["Sn", 0.4906, 0.0257, 0.6296], ["O", 0.6155, 0.1402, 0.4449], ["O", 0.1225, 0.5325, 0.8606], ["Sn", 0.3108, 0.7367, 0.5281], ["O", 0.3012, 0.619, 0.4798], ["O", 0.5971, 0.9228, 0.5939], ["O", 0.9437, 0.4795, 0.8041], ["O", 0.7519, 0.8133, 0.8922], ["Sn", 0.1782, 0.4036, 0.897], ["O", 0.4668, 0.2412, 0.7606], ["O", 0.2499, 0.2821, 0.8032], ["O", 0.3695, 0.8753, 0.9745], ["O", 0.9896, 0.1692, 0.9461], ["Sn", 0.5953, 0.8895, 0.5328], ["Sn", 0.7664, 0.4163, 0.9066], ["Sn", 0.707, 0.493, 0.5858], ["O", 0.5488, 0.8421, 0.8542], ["O", 0.0168, 0.3851, 0.5319], ["O", 0.9833, 0.7736, 0.8748], ["Sn", 0.2966, 0.7918, 0.66], ["Sn", 0.0187, 0.1564, 0.7303], ["O", 0.9123, 0.0095, 0.7317], ["O", 0.9859, 0.9841, 0.5541], ["O", 0.9864, 0.9959, 0.883], ["O", 0.6392, 0.6505, 0.608], ["O", 0.5561, 0.6141, 0.7948], ["O", 0.5431, 0.73, 0.9495], ["Sn", 0.3439, 0.4514, 0.5086], ["O", 0.8806, 0.4897, 0.6004], ["Sn", 0.9763, 0.0865, 0.6079], ["Sn", 0.6123, 0.3653, 0.7627], ["O", 0.4934, 0.9439, 0.4851], ["O", 0.4773, 0.1789, 0.8625], ["O", 0.0673, 0.1099, 0.6616], ["O", 0.8627, 0.4506, 0.6798], ["O", 0.1628, 0.674, 0.6457], ["O", 0.0616, 0.548, 0.7019], ["O", 0.8658, 0.6557, 0.7331], ["O", 0.8898, 0.7241, 0.6296], ["O", 0.8997, 0.4876, 0.4532], ["O", 0.6481, 0.3619, 0.6235], ["O", 0.488, 0.7465, 0.5375], ["O", 0.2796, 0.261, 0.6271], ["Sn", 0.4476, 0.3011, 0.9089], ["Sn", 0.8599, 0.9062, 0.5154], ["O", 0.8469, 0.3623, 0.9659], ["Sn", 0.8701, 0.3978, 0.5019], ["Sn", 0.2264, 0.5198, 0.6714], ["Sn", 0.742, 0.8079, 0.6172], ["O", 0.6969, 0.5171, 0.9563], ["O", 0.0279, 0.8628, 0.9618], ["O", 0.7175, 0.0008, 0.511], ["Sn", 0.3934, 0.8425, 0.8325], ["O", 0.1258, 0.1345, 0.4467], ["Sn", 0.0553, 0.8919, 0.8325], ["O", 0.341, 0.3279, 0.5534], ["O", 0.0667, 0.2846, 0.8678], ["O", 0.1831, 0.056, 0.8563], ["O", 0.4683, 0.875, 0.6659], ["O", 0.364, 0.0092, 0.8077], ["Sn", 0.2446, 0.1163, 0.6678], ["Sn", 0.9407, 0.6221, 0.8451], ["O", 0.6375, 0.2924, 0.7062], ["O", 0.223, 0.8148, 0.8458], ["O", 0.3937, 0.4303, 0.8726], ["O", 0.0577, 0.7005, 0.805], ["O", 0.8852, 0.5351, 0.8937], ["O", 0.0962, 0.4612, 0.6277], ["Sn", 0.7161, 0.6565, 0.7642], ["O", 0.6362, 0.6339, 0.4483], ["Sn", 0.1412, 0.9524, 0.5184], ["Sn", 0.6521, 0.219, 0.845], ["O", 0.8614, 0.186, 0.6908], ["O", 0.4575, 0.9904, 0.7367], ["Sn", 0.3135, 0.1567, 0.8386], ["O", 0.4697, 0.4589, 0.7398], ["Sn", 0.793, 0.0191, 0.6845], ["O", 0.0043, 0.9544, 0.4776], ["O", 0.2877, 0.5399, 0.7796], ["O", 0.817, 0.2512, 0.4764], ["Sn", 0.9598, 0.3089, 0.8203], ["Sn", 0.0093, 0.3566, 0.5906], ["Sn", 0.3245, 0.3628, 0.7572], ["O", 0.9583, 0.1481, 0.7939], ["O", 0.2738, 0.2462, 0.8961], ["O", 0.3649, 0.7609, 0.6053], ["O", 0.1751, 0.8169, 0.5531], ["O", 0.0837, 0.389, 0.9503], ["O", 0.0924, 0.6465, 0.4433], ["O", 0.629, 0.3023, 0.9019], ["O", 0.4405, 0.3025, 0.9672], ["O", 0.4717, 0.1673, 0.5892], ["O", 0.4197, 0.1424, 0.6739], ["Sn", 0.4443, 0.3416, 0.6077], ["Sn", 0.8064, 0.056, 0.7833], ["O", 0.331, 0.653, 0.6988], ["O", 0.7869, 0.9897, 0.9466], ["Sn", 0.5123, 0.5372, 0.8479], ["O", 0.3843, 0.4946, 0.6349], ["O", 0.1197, 0.948, 0.7787], ["O", 0.619, 0.1305, 0.9781], ["O", 0.2463, 0.3469, 0.4732], ["O", 0.2399, 0.9301, 0.6929], ["O", 0.6685, 0.8316, 0.7724], ["Sn", 0.7691, 0.3097, 0.6635], ["O", 0.0958, 0.1939, 0.58], ["O", 0.2009, 0.1325, 0.7289], ["O", 0.6355, 0.0911, 0.6615], ["O", 0.3815, 0.6605, 0.8463], ["O", 0.5725, 0.688, 0.7202], ["Sn", 0.6963, 0.6813, 0.9291], ["O", 0.713, 0.8584, 0.6772], ["O", 0.0947, 0.6265, 0.9688], ["O", 0.2786, 0.4881, 0.9386], ["O", 0.814, 0.3018, 0.8582], ["O", 0.8753, 0.9116, 0.8116], ["O", 0.5292, 0.4705, 0.5713], ["O", 0.2204, 0.0483, 0.9477], ["O", 0.8254, 0.7911, 0.4702], ["O", 0.742, 0.4777, 0.7558], ["O", 0.8482, 0.731, 0.9571], ["Sn", 0.9708, 0.5856, 0.6495], ["Sn", 0.2802, 0.1651, 0.574], ["Sn", 0.1062, 0.1116, 0.9069], ["O", 0.6974, 0.0445, 0.8329], ["O", 0.489, 0.447, 0.4756], ["O", 0.7349, 0.4663, 0.5281], ["O", 0.3002, 0.0221, 0.6159], ["O", 0.6474, 0.5609, 0.8846], ["O", 0.7838, 0.6826, 0.8212], ["Sn", 0.9017, 0.8784, 0.9203], ["O", 0.6825, 0.0329, 0.7353], ["Sn", 0.2134, 0.64, 0.8255], ["O", 0.7147, 0.2245, 0.7855], ["O", 0.3614, 0.7937, 0.7719], ["O", 0.7596, 0.8057, 0.5546]]}, "structure_after_r2scan": {"lattice_angstrom": [[11.361, 0.0, 0.0], [0.0, 11.361, 0.0], [0.0, 0.0, 32.962]], "sites_fractional": [["Ge", 0.0285, 0.0202, 0.4287], ["Ge", 0.2231, 0.246, 0.4346], ["Ge", 0.006, 0.5298, 0.4218], ["Ge", 0.2257, 0.7135, 0.4405], ["Ge", 0.5205, 0.0108, 0.4406], ["Ge", 0.7303, 0.225, 0.4345], ["Ge", 0.527, 0.5216, 0.4346], ["Ge", 0.7405, 0.7286, 0.4322], ["Ge", 0.1219, 0.3771, 0.3868], ["Ge", 0.3749, 0.1246, 0.3959], ["Ge", 0.1358, 0.8696, 0.3891], ["Ge", 0.3761, 0.6257, 0.3911], ["Ge", 0.6305, 0.3764, 0.3909], ["Ge", 0.8712, 0.1216, 0.3894], ["Ge", 0.6251, 0.8756, 0.3924], ["Ge", 0.8695, 0.6364, 0.3809], ["Ge", 0.9963, 0.249, 0.3457], ["Ge", 0.2547, 0.0024, 0.3475], ["Ge", 0.0045, 0.7596, 0.3439], ["Ge", 0.2531, 0.5008, 0.3459], ["Ge", 0.4989, 0.2497, 0.3489], ["Ge", 0.7485, 0.9956, 0.3464], ["Ge", 0.4994, 0.7526, 0.3473], ["Ge", 0.7486, 0.4975, 0.3445], ["Ge", 0.125, 0.125, 0.3016], ["Ge", 0.375, 0.375, 0.3016], ["Ge", 0.125, 0.625, 0.3016], ["Ge", 0.375, 0.875, 0.3016], ["Ge", 0.625, 0.125, 0.3016], ["Ge", 0.875, 0.375, 0.3016], ["Ge", 0.625, 0.625, 0.3016], ["Ge", 0.875, 0.875, 0.3016], ["Ge", 0.0, 0.0, 0.2585], ["Ge", 0.25, 0.25, 0.2585], ["Ge", 0.0, 0.5, 0.2585], ["Ge", 0.25, 0.75, 0.2585], ["Ge", 0.5, 0.0, 0.2585], ["Ge", 0.75, 0.25, 0.2585], ["Ge", 0.5, 0.5, 0.2585], ["Ge", 0.75, 0.75, 0.2585], ["Ge", 0.125, 0.375, 0.2154], ["Ge", 0.375, 0.125, 0.2154], ["Ge", 0.125, 0.875, 0.2154], ["Ge", 0.375, 0.625, 0.2154], ["Ge", 0.625, 0.375, 0.2154], ["Ge", 0.875, 0.125, 0.2154], ["Ge", 0.625, 0.875, 0.2154], ["Ge", 0.875, 0.625, 0.2154], ["Ge", 0.0, 0.25, 0.1723], ["Ge", 0.25, 0.0, 0.1723], ["Ge", 0.0, 0.75, 0.1723], ["Ge", 0.25, 0.5, 0.1723], ["Ge", 0.5, 0.25, 0.1723], ["Ge", 0.75, 0.0, 0.1723], ["Ge", 0.5, 0.75, 0.1723], ["Ge", 0.75, 0.5, 0.1723], ["Ge", 0.125, 0.125, 0.1292], ["Ge", 0.375, 0.375, 0.1292], ["Ge", 0.125, 0.625, 0.1292], ["Ge", 0.375, 0.875, 0.1292], ["Ge", 0.625, 0.125, 0.1292], ["Ge", 0.875, 0.375, 0.1292], ["Ge", 0.625, 0.625, 0.1292], ["Ge", 0.875, 0.875, 0.1292], ["Ge", 0.9969, 0.0048, 0.0845], ["Ge", 0.2477, 0.2504, 0.0846], ["Ge", 0.0009, 0.499, 0.0847], ["Ge", 0.2559, 0.7447, 0.0866], ["Ge", 0.5036, 0.9947, 0.0866], ["Ge", 0.7567, 0.244, 0.0875], ["Ge", 0.4981, 0.5016, 0.0852], ["Ge", 0.7521, 0.747, 0.0829], ["Ge", 0.1198, 0.3722, 0.0386], ["Ge", 0.3717, 0.1152, 0.0452], ["Ge", 0.1304, 0.8745, 0.0469], ["Ge", 0.3714, 0.6188, 0.0386], ["Ge", 0.626, 0.3667, 0.0476], ["Ge", 0.8816, 0.1385, 0.0382], ["Ge", 0.6285, 0.8773, 0.0398], ["Ge", 0.8823, 0.6236, 0.0373], ["Ge", 0.9794, 0.2895, 0.9827], ["Ge", 0.2623, 0.9795, 0.0001], ["Ge", 0.0363, 0.7383, 0.0009], ["Ge", 0.2246, 0.5125, 0.9929], ["Ge", 0.5203, 0.2208, 0.0076], ["Ge", 0.7353, 0.0273, 0.9981], ["Ge", 0.4744, 0.7739, 0.0001], ["Ge", 0.7625, 0.4668, 0.0026], ["O", 0.235, 0.3695, 0.7067], ["O", 0.5663, 0.381, 0.8244], ["O", 0.8688, 0.2391, 0.614], ["Sn", 0.9106, 0.4872, 0.7419], ["Sn", 0.5578, 0.8631, 0.7212], ["O", 0.2482, 0.0686, 0.5272], ["Sn", 0.5265, 0.1373, 0.7197], ["Sn", 0.4071, 0.6284, 0.7534], ["O", 0.2366, 0.8332, 0.4788], ["Sn", 0.2577, 0.9595, 0.7567], ["O", 0.8356, 0.9729, 0.631], ["Sn", 0.4454, 0.6197, 0.5966], ["O", 0.9822, 0.3237, 0.7535], ["O", 0.3111, 0.5717, 0.5555], ["Sn", 0.6958, 0.8517, 0.8373], ["Sn", 0.4734, 0.0219, 0.6317], ["O", 0.6084, 0.1379, 0.4481], ["O", 0.109, 0.532, 0.8672], ["Sn", 0.2996, 0.7328, 0.5285], ["O", 0.2974, 0.616, 0.4807], ["O", 0.5813, 0.9215, 0.5958], ["O", 0.9282, 0.4748, 0.8072], ["O", 0.7294, 0.8148, 0.8948], ["Sn", 0.1523, 0.3996, 0.9041], ["O", 0.4524, 0.2382, 0.7632], ["O", 0.2343, 0.2802, 0.8062], ["O", 0.3696, 0.8778, 0.983], ["O", 0.9878, 0.1614, 0.9528], ["Sn", 0.5847, 0.8873, 0.5348], ["Sn", 0.751, 0.4093, 0.9102], ["Sn", 0.6936, 0.4943, 0.5878], ["O", 0.5291, 0.8429, 0.8559], ["O", 0.0019, 0.3849, 0.5347], ["O", 0.9614, 0.7612, 0.8786], ["Sn", 0.278, 0.7886, 0.6628], ["Sn", 0.0015, 0.1549, 0.7318], ["O", 0.8957, 0.0066, 0.7347], ["O", 0.974, 0.9749, 0.5563], ["O", 0.9786, 0.977, 0.8898], ["O", 0.6255, 0.6491, 0.6116], ["O", 0.5387, 0.615, 0.7971], ["O", 0.518, 0.718, 0.9527], ["Sn", 0.336, 0.4491, 0.5098], ["O", 0.8667, 0.4867, 0.604], ["Sn", 0.9628, 0.0809, 0.61], ["Sn", 0.5978, 0.3618, 0.7643], ["O", 0.4836, 0.9407, 0.4869], ["O", 0.4591, 0.1808, 0.866], ["O", 0.0508, 0.1097, 0.6652], ["O", 0.8465, 0.4488, 0.6833], ["O", 0.1447, 0.6698, 0.6484], ["O", 0.0472, 0.5446, 0.7052], ["O", 0.8527, 0.6535, 0.738], ["O", 0.8747, 0.7216, 0.6353], ["O", 0.893, 0.4825, 0.4541], ["O", 0.6344, 0.3617, 0.6254], ["O", 0.4745, 0.7455, 0.5411], ["O", 0.2662, 0.2604, 0.6297], ["Sn", 0.4277, 0.3071, 0.9128], ["Sn", 0.8507, 0.8975, 0.5169], ["O", 0.8277, 0.351, 0.9695], ["Sn", 0.858, 0.3994, 0.5034], ["Sn", 0.2116, 0.5144, 0.6731], ["Sn", 0.7296, 0.8065, 0.6201], ["O", 0.6808, 0.5107, 0.9587], ["O", 0.0209, 0.8464, 0.9635], ["O", 0.709, 0.9922, 0.511], ["Sn", 0.3728, 0.8415, 0.8348], ["O", 0.1213, 0.1317, 0.4495], ["Sn", 0.0364, 0.8811, 0.8367], ["O", 0.33, 0.3273, 0.5557], ["O", 0.0519, 0.283, 0.87], ["O", 0.1761, 0.0493, 0.864], ["O", 0.4506, 0.8736, 0.6693], ["O", 0.3427, 0.0088, 0.8112], ["Sn", 0.2284, 0.1166, 0.6703], ["Sn", 0.9208, 0.6144, 0.8475], ["O", 0.6216, 0.2895, 0.7081], ["O", 0.2045, 0.8089, 0.851], ["O", 0.38, 0.433, 0.8752], ["O", 0.0427, 0.6944, 0.8094], ["O", 0.867, 0.5285, 0.8964], ["O", 0.081, 0.4538, 0.6314], ["Sn", 0.6998, 0.6554, 0.7667], ["O", 0.6301, 0.6304, 0.451], ["Sn", 0.1298, 0.9473, 0.52], ["Sn", 0.633, 0.2188, 0.8475], ["O", 0.8424, 0.1837, 0.6944], ["O", 0.4413, 0.9871, 0.7407], ["Sn", 0.2947, 0.1579, 0.8432], ["O", 0.4532, 0.4566, 0.7435], ["Sn", 0.7764, 0.0158, 0.6874], ["O", 0.9949, 0.9536, 0.4787], ["O", 0.2727, 0.536, 0.7838], ["O", 0.8018, 0.2502, 0.4809], ["Sn", 0.9446, 0.3047, 0.8238], ["Sn", 0.9943, 0.3529, 0.5928], ["Sn", 0.3094, 0.3585, 0.7601], ["O", 0.9416, 0.1458, 0.7969], ["O", 0.258, 0.2485, 0.9007], ["O", 0.3498, 0.757, 0.6091], ["O", 0.1658, 0.8119, 0.5548], ["O", 0.048, 0.3976, 0.9516], ["O", 0.0876, 0.6409, 0.4468], ["O", 0.6111, 0.3006, 0.9048], ["O", 0.4352, 0.2943, 0.9709], ["O", 0.4572, 0.1649, 0.5921], ["O", 0.4028, 0.1374, 0.6771], ["Sn", 0.4326, 0.3405, 0.6094], ["Sn", 0.7908, 0.0544, 0.7862], ["O", 0.3128, 0.6489, 0.7016], ["O", 0.7913, 0.988, 0.9515], ["Sn", 0.4969, 0.5352, 0.8492], ["O", 0.3709, 0.4926, 0.6371], ["O", 0.1034, 0.9436, 0.7844], ["O", 0.6199, 0.1263, 0.9826], ["O", 0.2384, 0.3408, 0.4762], ["O", 0.2206, 0.9251, 0.6961], ["O", 0.654, 0.8308, 0.7751], ["Sn", 0.7549, 0.308, 0.6653], ["O", 0.0825, 0.1925, 0.5829], ["O", 0.1857, 0.1275, 0.7325], ["O", 0.6178, 0.0852, 0.6645], ["O", 0.3663, 0.6595, 0.8496], ["O", 0.5554, 0.6864, 0.7234], ["Sn", 0.6711, 0.6779, 0.9304], ["O", 0.6971, 0.8545, 0.6809], ["O", 0.1379, 0.6373, 0.9797], ["O", 0.2744, 0.4636, 0.9447], ["O", 0.7974, 0.2962, 0.8615], ["O", 0.859, 0.9112, 0.8162], ["O", 0.517, 0.4709, 0.573], ["O", 0.2183, 0.0464, 0.955], ["O", 0.8227, 0.7756, 0.4742], ["O", 0.7258, 0.4764, 0.7591], ["O", 0.8062, 0.7288, 0.9626], ["Sn", 0.9584, 0.5819, 0.6523], ["Sn", 0.267, 0.1649, 0.5762], ["Sn", 0.096, 0.0898, 0.9147], ["O", 0.6815, 0.0445, 0.8362], ["O", 0.4835, 0.4435, 0.4781], ["O", 0.7279, 0.4749, 0.5304], ["O", 0.2836, 0.0204, 0.619], ["O", 0.6284, 0.5568, 0.8871], ["O", 0.7651, 0.6796, 0.8242], ["Sn", 0.8837, 0.8564, 0.9264], ["O", 0.6662, 0.032, 0.7386], ["Sn", 0.1983, 0.6339, 0.8301], ["O", 0.6993, 0.2232, 0.7885], ["O", 0.3418, 0.7906, 0.775], ["O", 0.7472, 0.8037, 0.5576]]}, "definitions": "The barrier for holes is the channel's valence edge less the insulator's, and that for electrons is the insulator's conduction edge less the channel's. By our own rule, the glass's valence edge passes over one filled level for every 20 anions, which in oxides usually puts it 0.2 to 0.7 eV under the highest, and with nitrogen can put it further. Its conduction edge passes over up to as many empty levels that are spread over fewer than ten atoms.", "notes_on_the_results": {"why_null": "Most of this design's stacks have no gap, so charge can cross their interfaces and pin the line-up. The mean barriers are left null, as are those of each stack with no gap."}, "run_times": ["r²SCAN and HSE06 on the channel's crystal in our DFT code (8 atoms): 44 s on 16 vCPUs (Intel Xeon).", "melt, quench and vibrations of the glass with PET-MAD, 6 runs (111 atoms): 838 to 2,584 s each on 4 vCPUs (AMD EPYC, Intel Xeon).", "r²SCAN relaxation of the glass in our DFT code, 6 runs (111 atoms): 96 to 337 s each on 16 vCPUs (AMD EPYC).", "levels of the glass in our DFT code, once with HSE06 and twice with dielectric-dependent PBE0, 6 runs (111 atoms): 281 to 1,157 s each on 16 vCPUs (AMD EPYC, Intel Xeon).", "melt and quench of the insulator on the channel with PET-MAD, 10 runs (239 atoms): 594 to 1,712 s each on 16 vCPUs (AMD EPYC, Intel Xeon).", "r²SCAN relaxation of the stack in our DFT code, 10 runs (239 atoms): 266 to 668 s each on 16 vCPUs (AMD EPYC, Intel Xeon)."]}